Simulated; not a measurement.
{"formula": "Y2NiRhAl", "space_group": "Imm2", "property": "electric field gradients and quadrupole couplings", "method": {"name": "r²SCAN", "program": "our DFT code", "known_error": "In our tests on 74 crystals, 83 quadrupole couplings of various elements lay typically 10% from the measured ones, and within 25% four times in five, though small ones can be far off."}, "notes": ["The gradients are for atoms at rest. Vzz is the tensor's principal value of largest size. A coupling is the size of eQVzz/h, for the isotope's tabulated quadrupole moment Q (Stone, IAEA, INDC(NDS)-0833, 2021).", "The gradient at Ni is less sure than the known error says. In our repeats of gradients over 0.3 × 10²¹ V/m² that passed our other checks, our DFT code's and VASP's sizes differed by over a quarter at 17 of 48 sites of Ni and 12 of 44 of Ir, against 4% of all others."], "caution": "Some of these results are doubtful; see the notes after them.", "values": {"sites": {"Y": {"Vzz_1e21_V_per_m2": -4.89, "asymmetry": 0.97}, "Ni": {"Vzz_1e21_V_per_m2": 5.39, "asymmetry": 0.68, "isotope": "61Ni", "quadrupole_coupling_size_MHz": 21.1, "highest_NQR_line_MHz": 11.3}, "Rh": {"Vzz_1e21_V_per_m2": -11.4, "asymmetry": 0.89}, "Al": {"Vzz_1e21_V_per_m2": 2.76, "asymmetry": 0.69, "Vzz_axis": "along b", "isotope": "27Al", "quadrupole_coupling_size_MHz": 9.79, "highest_NQR_line_MHz": 2.73}}}, "structure": {"cell": {"a": 4.147, "b": 8.405, "c": 5.562}, "sites": [["Y", "4d", 0, 0.2985, 0], ["Ni", "2a", 0, 0, 0.2515], ["Rh", "2a", 0, 0, 0.7286], ["Al", "2b", 0, 0.5, 0.5045]], "relaxed_in": "r²SCAN", "starting_structure": "a calculated one from the Open Quantum Materials Database"}, "ground_state": {"method": "r²SCAN", "program": "our DFT code", "energy_above_hull_meV_per_atom": 5, "magnetic_order": "none"}, "notes_on_the_results": {"notes": ["By Löwdin's projections, Al's p orbital along the axis of Vzz holds 0.81 electrons, and the two across it 0.86 each on average. These counts move charge from anions to cations, so they compare only between sites with like neighbours, and to about 0.03 electron. In our tests an imbalance of under 0.2 electron followed the gradient poorly.", "At Y, Ni and Rh, a coarser mesh of k-points may change the gradient by up to a quarter, or by 0.04 × 10²¹ V/m² where it is small.", "Where the asymmetry is near 1, Vzz's sign and axis say little."]}, "run_times": {"this_property": ["Our DFT code, r²SCAN single point with electric field gradients (5 atoms, 4,000 k-points): 20 s on 16 vCPUs (AMD EPYC).", "Our DFT code, r²SCAN single point with electric field gradients (5 atoms, 1,944 k-points): 33 s on 4 vCPUs (AMD EPYC).", "Our DFT code, r²SCAN single point (5 atoms, 864 k-points): 29 s on 4 vCPUs (AMD EPYC).", "Together these used 9.5 vCPU-minutes."]}}